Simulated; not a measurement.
{"formula": "Mg2In2Se5", "space_group": "P-3m1", "property": "lattice thermal conductivity", "of": {"temperature_K": 600}, "method": {"name": "the phonons' Boltzmann equation with three-phonon, four-phonon and isotope scattering, and wave-like tunnelling between branches, on forces from r²SCAN+rVV10", "program": "The DFT code, phono3py 4.13 and FourPhonon 1.3, with our own scripts for the force constants", "known_error": "In our tests near 300 K, some in PBEsol, crystals that were too anharmonic for this method or had imaginary modes came out at 0.3 to 4 times the measured value."}, "notes": ["The crystal is taken as perfectly ordered, and any mixing of its elements on one kind of site, as in a solid solution, would usually lower the conductivity, and greatly if their masses differ widely.", "An element's sites are numbered in the order in which the structure lists them.", "Wavevectors q are in the reciprocal axes of the conventional cell."], "caution": "Some of these results are doubtful; see the notes after them.", "structure": {"cell": {"a": 4.021, "c": 16.431}, "sites": [["Mg", "2d", "1/3", "2/3", 0.0957], ["In", "2d", "1/3", "2/3", 0.6714], ["Se", "1a", 0, 0, 0], ["Se", "2d", "1/3", "2/3", 0.404], ["Se", "2d", "1/3", "2/3", 0.8233]], "relaxed_in": "r²SCAN+rVV10", "starting_structure": "a calculated one, made by putting other elements into a structure from the Materials Project or the Crystallography Open Database and relaxing it with the learned potential PET-OMat"}, "values": {"conductivity_W_per_m_K": null}, "ground_state": {"method": "r²SCAN+rVV10", "program": "dft", "energy_above_hull_meV_per_atom": 11, "magnetic_order": "none"}, "notes_on_the_results": {"notes": ["The conductivity isn't settled, since at 600 K the calculated widths of its phonons are on average 8.2% of their frequencies, and we trust this perturbation theory only up to 8%. The fitted force constants give no imaginary phonon.", "The solution itself came to 1.66 W/(m K), as a mean over directions. That and the figures below may be far off, and count as no values. In our tests, crystals that were too anharmonic mostly came out at 0.4 to 0.9 times their measured conductivities, but CuI at 4 times. The force constants were fitted to the forces in 100 randomly displaced supercells, with Born charges found by perturbation theory with r²SCAN.", "By direction, the solution came to 2.22 W/(m K) in the plane of a and b, and 0.55 along c. The lowest isn't settled, since much of it is tunnelling between modes, which this method overestimates across weakly bound layers or chains.", "The heat capacity is 1.60 MJ/(m³ K). In displacements as large as classical thermal motion's, the cubic forces are 30% of the harmonic ones. The strongest bonds set that figure, which says little of a loosely held atom. Over all the modes, most of which carry little heat, the phonons' widths are on average 8.2% of their frequencies. Four-phonon collisions make 22% of the scattering of those that carry the heat.", "Half of the heat is carried by phonons below 45 cm⁻¹, and nine tenths below 83, in a spectrum that reaches 303 and whose widest gap runs from 146 to 161. Half is carried by free paths of over 14 nm, in modes that hold 2.0% of the heat capacity. Half is carried by phonons that are faster than 1.8 km/s, and half by those that live longer than 7.3 ps. These medians follow whichever modes still carry the heat, so more scattering can raise them.", "By frequency, in steps of 20 cm⁻¹ from zero, the shares of the heat are 13, 29, 28, 18, 5 and 2%, with 4% above 120. By branch, counted from the lowest at each wavevector, the first 6 carry 12, 18, 20, 12, 9 and 8%, and the other 21 together 22%.", "These are the 8 modes with the largest shares of the heat on this mesh of 867 wavevectors, each with its number of equivalent wavevectors, its frequency, speed and lifetime, and their joint share: branch 3 at q = (1/17, 0, 0), ×6, 23 cm⁻¹, 3.9 km/s, 23 ps, 4.8%; branch 1 at q = (1/17, 0, 0), ×6, 8 cm⁻¹, 1.7 km/s, 63 ps, 2.7%; branch 2 at q = (1/17, 0, 0), ×6, 12 cm⁻¹, 2.1 km/s, 42 ps, 2.5%; branch 2 at q = (1/17, 1/17, 1/3), ×12, 25 cm⁻¹, 2.2 km/s, 17 ps, 1.8%; branch 5 at q = (1/17, 1/17, 1/3), ×12, 38 cm⁻¹, 2.5 km/s, 14 ps, 1.7%; branch 2 at q = (1/17, 1/17, 0), ×6, 23 cm⁻¹, 2.3 km/s, 27 ps, 1.7%; branch 5 at q = (1/17, 1/17, 0), ×6, 40 cm⁻¹, 3.2 km/s, 14 ps, 1.7%; branch 4 at q = (0, 1/17, 1/3), ×6, 26 cm⁻¹, 2.8 km/s, 12 ps, 1.5%. The modes nearest Γ also stand for the longer waves that the mesh misses, so their shares, and those of the lowest frequencies, depend on the mesh. The four-phonon rates are sampled at random, so the lifetime and share of a mode that is scattered mostly that way can be far off.", "It would be 30% higher without four-phonon scattering, 1% higher with one isotope of each element, and 3% lower by relaxation times, which treat every collision as resisting the flow. Tunnelling between modes gives 11% of it, or 0.18 W/(m K), which is left out of the shares of the heat above. Our own correction for the longest sound waves, which phono3py's mesh samples poorly, gives 8% of the conductivity. In grains of 100 nm, whose walls scatter every phonon, it is 1.38 W/(m K), or 83% as much. That includes 0.18 W/(m K) of tunnelling, which was calculated again with the walls' scattering added to the modes' widths. Of the heat in those grains, tunnelling aside, half is carried below 51 cm⁻¹ and nine tenths below 89, and the lowest three branches carry 44%. Tunnelling isn't calculated again for the mean values without four-phonon scattering and with one isotope of each element, but is held at 0.18 W/(m K).", "By the fitted force constants, the lowest optical mode at Γ is 25 cm⁻¹, moving the atoms mostly perpendicular to c, with 61% of its kinetic energy on In and 39% on Se (37% on Se2); and the lowest mode of the waves that double the cell, at A, is 13 cm⁻¹, moving the atoms mostly perpendicular to c, with 63% of its kinetic energy on Se (31% on Se3 and 18% on Se2), 27% on In and 10% on Mg. Under 40 cm⁻¹ the fit can be off by tens of cm⁻¹, and can hide a weak instability. A mode can be low because its atoms are heavy, so these shares needn't show which atom is held most loosely.", "At 600 K its phonons are strongly damped. Heat then also shifts their frequencies, which is left out, and can change the value by a third or more.", "A separate calculation of its harmonic spectrum, by frozen waves, found no imaginary mode at its own wavevectors.", "The remaining notes are on the crystal's structure and ground state.", "At its size, the gap in r²SCAN+rVV10 is typically 20 to 40% too narrow, by our tests, and can be under half the real one."]}, "run_times": {"this_property": ["Drawing of randomly displaced supercells: 1 s on 4 vCPUs (AMD EPYC).", "r²SCAN+rVV10 single point, 74 runs: from 13 s (36 atoms, 4 k-points) to 64 s (36 atoms, 8 k-points) on 4 vCPUs, summing to 31 min.", "r²SCAN+rVV10 single point, 4 runs: from 3 s (27 atoms, 36 k-points) to 4 s (45 atoms, 24 k-points) on one H100 GPU, summing to 14 s.", "r²SCAN+rVV10 single point, 26 runs: from 6 s (36 atoms, 6 k-points) to 17 s (45 atoms, 4 k-points) on 16 vCPUs, summing to 4.6 min.", "r²SCAN DFPT permittivity and Born charges with their ground state (9 atoms, 144 k-points, 288-point k-mesh for the density and further k-points of its own for the field's response): 2.7 min on 4 vCPUs (AMD EPYC 9R45).", "phono3py and FourPhonon, phonon Boltzmann transport with three-phonon scattering and randomly sampled four-phonon processes, after a fit of force constants to given forces (9 atoms, 867 three-phonon q-points): 3.0 min on 16 vCPUs (AMD EPYC).", "Together these used 4.3 vCPU-hours and 14 s of an H100."]}}